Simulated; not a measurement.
{"conductor": "Nb (bcc)", "boundary": "Σ19 (331)[1-10] symmetric tilt boundary", "disorientation_deg": 26.5, "series": ["The resistance of grain boundaries in Nb (bcc): symmetric tilt about [1-10]", "The resistance of the Σ19 (331)[1-10] symmetric tilt boundary in cubic conductors"], "method": "Landauer transmission at zero bias between two semi-infinite perfect crystals, from plane-wave PAW DFT in our DFT code, in r²SCAN, PBEsol and LAK (the meta-GGA of Lebeda, Aschebrock and Kümmel), all on one structure. The junction's potential comes from a slab of 259 atoms, with about 15 Å or more of each crystal, k-points that span 38 Å or more, a Gaussian smearing of 0.1 eV and no search for lower electronic states. Each crystal's potential comes from a bulk run of its own. The plane waves fade out smoothly around 330 eV in r²SCAN, 300 eV in PBEsol and 570 eV in LAK. The conductance per area, G, is averaged over the electrons' energies at 300 K, with the atoms at rest, and is summed over 173 inequivalent k-points in r²SCAN, which the program refined. With G₁ and G₂ the perfect crystals' ballistic conductances, the specific resistance is 1/G − (1/G₁ + 1/G₂)/2, a formula that takes the arriving electrons' directions to be randomised. 1 fΩ m² is 10⁻¹⁵ Ω m². In r²SCAN, PBEsol and LAK we left out the program's second self-consistent run, at 300 K and on refined k-points.", "structure_found_by": "The clean boundary is flat, ordered and at 0 K. 1,319 trials on interatomic potentials, ranked by the learned potential PET-MAD, proposed its forms. r²SCAN relaxed the best in a periodic bicrystal, whose boundaries are about 13 Å apart, and this is the lowest that ended soundly, or the simplest that ties with it. It was then set between two perfect crystals at r²SCAN's lattice, which were held at the offset of that bicrystal's grains, and r²SCAN relaxed the 19 Å between them again, in a slab with about 7 Å or more of each.", "tests": "On 15 ordered grain boundaries in 11 conductors, 25 Å of each crystal in the slab changed the resistance by at most 0.5%. Relaxing a region about 10 Å thicker around each of those boundaries changed its resistance by at most 2%. As a second code, SIESTA with TBtrans repeated 200 of our smaller ordered boundaries in PBEsol, on the same structures and by the same formula. Of those, 95 had a guest, and 183 were drawn at random. It gave no result on 2 more. Our DFT code's whole resistance differed from SIESTA's by a median 1.3%, and by at most 20%.", "lab_check": "This method missed its lab check. As a share of what measured polycrystals show for each boundary crossed, which is itself uncertain by up to twofold, the median resistance of clean coincidence boundaries was about 90% in Al, 20% in Cu and 20% in Ni. Against less certain measurements it was about 50% in Au and 80% in Mo. Aluminium's coherent twin resisted 9 times as much as in its one measurement, in each of two programs. Earlier studies by this method missed too, as real boundaries in bulk metals resisted more than the calculated ones.", "results": {"r²SCAN": {"specific_resistance_fOhm_m2": 0.627, "conductance_per_fOhm_m2": 0.86, "perfect_crystal's_ballistic_conductance_per_fOhm_m2": 1.87, "percent_of_channels_reflected": 53.9, "program's_estimate_of_the_k_sum's_error_in_the_conductance_percent": 0.7}, "PBEsol": {"specific_resistance_fOhm_m2": 0.603, "conductance_per_fOhm_m2": 0.8814, "perfect_crystal's_ballistic_conductance_per_fOhm_m2": 1.88, "percent_of_channels_reflected": 53.2, "program's_estimate_of_the_k_sum's_error_in_the_conductance_percent": 0.8}, "LAK": {"specific_resistance_fOhm_m2": 0.654, "conductance_per_fOhm_m2": 0.8354, "perfect_crystal's_ballistic_conductance_per_fOhm_m2": 1.84, "percent_of_channels_reflected": 54.7, "program's_estimate_of_the_k_sum's_error_in_the_conductance_percent": 0.7}}, "range_across_methods_as_percent_of_their_mean": 8.2, "resistivity_that_one_such_boundary_across_a_line_every_10_nm_would_add_uOhm_cm": {"r²SCAN": 6.27, "PBEsol": 6.03, "LAK": 6.54}, "copper_calculated_likewise": {"boundary": "Σ5 (210)[001] symmetric tilt boundary", "specific_resistance_fOhm_m2": {"r²SCAN": 0.142, "PBEsol": 0.14, "LAK": 0.146}, "this_boundary's_over_that": {"r²SCAN": 4.4, "PBEsol": 4.3, "LAK": 4.5}}, "the_boundary": {"about": "In r²SCAN, for the clean boundary in the periodic bicrystal. A bond joins atoms within 3.99 Å. An atom is disturbed if its neighbours lie, as a root mean square, over a tenth of the shortest bond from their places in either grain. The grains are distorted even in their middles, so the bicrystal's two boundaries interact. ", "lattice_constants_A": [3.303, 3.303, 3.303], "energy_J_m2": 1.147, "excess_volume_A3_per_A2": 0.12, "repeat's_area_A2": 95.1, "the_boundary's_plane_is": "no mirror or glide plane", "disturbed_atoms_per_nm2": 32.6, "net_bonds_missing_per_nm2": 2.1, "shortest_distances_A": {"bicrystal": {"Nb–Nb": 2.52}, "bulk": {"Nb–Nb": 2.86}}}, "its_electrons": {"method": "r²SCAN", "percent_reflected_at_0.15_eV_below_the_Fermi_level_at_it_and_0.15_eV_above": [56, 54, 53], "least_and_most_Bader_charge_e": {"between_the_crystals": {"Nb": [-0.19, 0.25]}, "in_the_lower_crystal": {"Nb": -0.02}}}, "structure": {"repeat_in_the_plane_A": [[9.3435, 0.0, 0.0], [2.3359, 10.1818, 0.0]], "lower_crystal": {"fills_the_heights_below_A": 3.373, "vectors_A": [[-4.6718, 0.0, 0.0], [-2.3359, -10.1818, 0.0], [-2.3359, -1.6077, 0.3789]], "atoms_A": [["Nb", 7.019, 0.806, 6.215]]}, "atoms_between_A": [["Nb", 2.351, 1.877, 3.56], ["Nb", 7.016, 1.879, 3.556], ["Nb", 9.349, 0.28, 3.939], ["Nb", 4.688, 0.277, 3.94], ["Nb", 9.35, 8.85, 4.342], ["Nb", 4.686, 8.86, 4.332], ["Nb", 7.017, 7.242, 4.708], ["Nb", 2.349, 7.244, 4.717], ["Nb", 4.695, 5.636, 5.076], ["Nb", 9.346, 5.631, 5.079], ["Nb", 2.35, 4.02, 5.405], ["Nb", 7.017, 4.019, 5.423], ["Nb", 9.347, 2.411, 5.82], ["Nb", 4.691, 2.413, 5.825], ["Nb", 7.015, 0.8, 6.237], ["Nb", 2.349, 0.802, 6.227], ["Nb", 7.018, 9.38, 6.642], ["Nb", 2.346, 9.384, 6.634], ["Nb", 4.696, 7.769, 7.012], ["Nb", 9.343, 7.769, 7.02], ["Nb", 2.356, 6.14, 7.338], ["Nb", 7.017, 6.114, 7.369], ["Nb", 9.341, 4.534, 7.672], ["Nb", 4.7, 4.547, 7.678], ["Nb", 2.365, 2.951, 8.025], ["Nb", 6.999, 2.945, 8.074], ["Nb", 9.332, 1.315, 8.508], ["Nb", 4.695, 1.314, 8.528], ["Nb", 4.682, 9.926, 8.908], ["Nb", 9.35, 9.941, 8.944], ["Nb", 2.347, 8.371, 9.241], ["Nb", 7.012, 8.359, 9.276], ["Nb", 9.348, 6.728, 9.518], ["Nb", 4.691, 6.676, 9.549], ["Nb", 2.369, 5.044, 10.008], ["Nb", 7.024, 4.922, 10.207], ["Nb", 9.426, 3.383, 10.233], ["Nb", 4.632, 3.35, 10.293], ["Nb", 2.293, 1.736, 10.683], ["Nb", 7.086, 1.804, 10.805], ["Nb", 9.349, 0.359, 11.493], ["Nb", 4.664, 0.436, 11.573], ["Nb", 9.349, 8.962, 11.606], ["Nb", 4.673, 8.949, 11.617], ["Nb", 2.376, 7.427, 11.671], ["Nb", 6.994, 7.414, 11.684], ["Nb", 9.435, 5.652, 11.923], ["Nb", 4.622, 5.541, 12.037], ["Nb", 2.746, 3.116, 12.745], ["Nb", 5.848, 3.076, 12.81], ["Nb", 8.936, 3.131, 12.876], ["Nb", 7.08, 5.554, 13.588], ["Nb", 2.236, 5.64, 13.696], ["Nb", 4.687, 7.376, 13.942], ["Nb", 9.313, 7.461, 13.951], ["Nb", 2.335, 8.948, 14.01], ["Nb", 7.013, 8.959, 14.016], ["Nb", 7.018, 0.463, 14.03], ["Nb", 2.343, 0.327, 14.146], ["Nb", 4.598, 1.8, 14.812], ["Nb", 9.403, 1.733, 14.929], ["Nb", 7.062, 3.351, 15.326], ["Nb", 2.259, 3.376, 15.382], ["Nb", 4.664, 4.906, 15.406], ["Nb", 9.32, 5.05, 15.617], ["Nb", 6.999, 6.671, 16.077], ["Nb", 2.329, 6.726, 16.098], ["Nb", 4.681, 8.34, 16.351], ["Nb", 9.326, 8.383, 16.378], ["Nb", 6.996, 9.931, 16.688], ["Nb", 2.342, 9.93, 16.707], ["Nb", 6.989, 1.316, 17.088], ["Nb", 2.361, 1.306, 17.113], ["Nb", 4.689, 2.941, 17.541], ["Nb", 9.327, 2.946, 17.594], ["Nb", 6.989, 4.539, 17.943], ["Nb", 2.345, 4.533, 17.944], ["Nb", 4.666, 6.109, 18.243], ["Nb", 9.328, 6.136, 18.289], ["Nb", 6.996, 7.762, 18.603], ["Nb", 2.329, 7.767, 18.605], ["Nb", 9.329, 9.388, 18.981], ["Nb", 4.672, 9.367, 18.987], ["Nb", 4.663, 0.794, 19.385], ["Nb", 9.344, 0.8, 19.391], ["Nb", 6.995, 2.41, 19.792], ["Nb", 2.341, 2.407, 19.799], ["Nb", 9.334, 4.016, 20.216], ["Nb", 4.665, 4.013, 20.193], ["Nb", 2.338, 5.628, 20.539], ["Nb", 6.985, 5.629, 20.546], ["Nb", 4.664, 7.237, 20.912], ["Nb", 9.334, 7.237, 20.906], ["Nb", 6.995, 8.847, 21.288], ["Nb", 2.333, 8.854, 21.276], ["Nb", 6.995, 0.272, 21.677], ["Nb", 2.331, 0.276, 21.684], ["Nb", 9.332, 1.87, 22.061], ["Nb", 4.666, 1.876, 22.062]], "upper_crystal": {"fills_the_heights_above_A": 22.247, "vectors_A": [[4.6718, 0.0, 0.0], [2.3359, 10.1818, 0.0], [2.3359, 1.6077, 0.3789]], "atoms_A": [["Nb", 4.661, 9.375, 19.026]]}}, "run_times": ["r²SCAN relaxation between two leads, in our DFT code (171 atoms): 816 s on 32 vCPUs (Intel Xeon).", "r²SCAN transmission in our DFT code (259 atoms): 353 s on one H100.", "PBEsol transmission in our DFT code (259 atoms): 299 s on one H100.", "LAK transmission in our DFT code (259 atoms): 482 s on one H100."]}